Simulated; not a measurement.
{"formula": "KInW2O8", "space_group": "P-3m1", "property": "infrared spectrum", "method": {"name": "r²SCAN, from the harmonic vibrations at Γ and the Born charges", "program": "dft", "known_error": "In our tests of r²SCAN on 200 measured infrared and Raman lines of 41 crystals, half of the frequencies were within 1.6% and nine in ten within 7%, soft ones worst, but no intensity was compared with a measurement."}, "notes": ["By symmetry, the optical modes are 4A1g + 5Eg, seen in Raman spectra alone; 5A2u + 6Eu, seen in infrared spectra alone; and A1u + A2g, seen in neither.", "Only a few kinds of bond are examined in naming a mode's motion, so it may also stretch others.", "The lines are at their harmonic, transverse frequencies. Stability away from Γ wasn't calculated. Intensities are areas, averaged over directions and for a mole of the formula as it's written. A relative one has the largest as 100, and is null where symmetry forbids the line. Brackets give the direction of the field that is absorbed. Only the main shares of the kinetic energy are given.", "The values leave out spin–orbit coupling.", "The remaining notes are on the crystal's structure and ground state.", "A real form can lie above another if it is made at high pressure or temperature. DFT can also misrank two forms, as r²SCAN puts rutile above anatase, and hcp Co above bcc.", "In a wide-gap oxide of Ti, V, Nb, Ta, Mo or W, the gap in r²SCAN is typically 0 to 15% below the measured edge of absorption, by our tests."], "caution": "The crystal's structure or ground state is in some doubt; see the notes after the results.", "structure": {"cell": {"a": 5.853, "c": 7.198}, "sites": [["K", "1a", 0, 0, 0], ["In", "1b", 0, 0, 0.5], ["W", "2d", "1/3", "2/3", 0.2409], ["O", "2d", "1/3", "2/3", 0.9996], ["O", "6i", 0.1659, 0.8341, 0.3187]], "relaxed_in": "r²SCAN", "starting_structure": "a measured one from the Crystallography Open Database"}, "values": {"infrared_active_lines": 11, "strongest_line_cm-1": 855, "its_intensity_km_per_mol": 4554, "total_intensity_km_per_mol": 7139, "highest_polar_longitudinal_frequency_cm-1": 1009, "lines": [{"frequency_cm-1": 42, "symmetry": "A2g", "relative_intensity": null, "raman_active": false, "kinetic_energy": "O 100%", "motion": "turns WO₄ groups"}, {"frequency_cm-1": 51, "symmetry": "Eu (⊥ c)", "relative_intensity": 0, "raman_active": false, "kinetic_energy": "K 66%, O 28%"}, {"frequency_cm-1": 58, "symmetry": "Eg", "relative_intensity": null, "raman_active": true, "kinetic_energy": "O 53%, W 47%", "motion": "shifts WO₄ groups"}, {"frequency_cm-1": 108, "symmetry": "A1u", "relative_intensity": null, "raman_active": false, "kinetic_energy": "O 100%", "motion": "turns WO₄ groups"}, {"frequency_cm-1": 119, "symmetry": "A1g", "relative_intensity": null, "raman_active": true, "kinetic_energy": "W 86%", "motion": "shifts WO₄ groups"}, {"frequency_cm-1": 132, "symmetry": "Eg", "relative_intensity": null, "raman_active": true, "kinetic_energy": "O 74%, W 26%", "motion": "turns WO₄ groups"}, {"frequency_cm-1": 132, "symmetry": "Eu (⊥ c)", "relative_intensity": 2, "raman_active": false, "kinetic_energy": "O 65%, K 28%", "motion": "turns WO₄ groups"}, {"frequency_cm-1": 153, "symmetry": "A2u (∥ c)", "relative_intensity": 1, "raman_active": false, "kinetic_energy": "K 82%"}, {"frequency_cm-1": 194, "symmetry": "Eu (⊥ c)", "relative_intensity": 10, "raman_active": false, "kinetic_energy": "In 69%, O 24%"}, {"frequency_cm-1": 216, "symmetry": "A2u (∥ c)", "relative_intensity": 0, "raman_active": false, "kinetic_energy": "In 64%, W 16%"}, {"frequency_cm-1": 296, "symmetry": "Eu (⊥ c)", "relative_intensity": 4, "raman_active": false, "kinetic_energy": "O 92%", "motion": "bends WO₄ groups"}, {"frequency_cm-1": 318, "symmetry": "Eg", "relative_intensity": null, "raman_active": true, "kinetic_energy": "O 90%", "motion": "bends WO₄ groups"}, {"frequency_cm-1": 333, "symmetry": "A2u (∥ c)", "relative_intensity": 7, "raman_active": false, "kinetic_energy": "O 82%", "motion": "bends WO₄ groups"}, {"frequency_cm-1": 338, "symmetry": "Eg", "relative_intensity": null, "raman_active": true, "kinetic_energy": "O 94%", "motion": "bends WO₄ groups"}, {"frequency_cm-1": 340, "symmetry": "Eu (⊥ c)", "relative_intensity": 0, "raman_active": false, "kinetic_energy": "O 81%", "motion": "bends WO₄ groups"}, {"frequency_cm-1": 346, "symmetry": "A1g", "relative_intensity": null, "raman_active": true, "kinetic_energy": "O 97%", "motion": "bends WO₄ groups"}, {"frequency_cm-1": 812, "symmetry": "Eg", "relative_intensity": null, "raman_active": true, "kinetic_energy": "O 89%", "motion": "stretches W–O antisymmetrically"}, {"frequency_cm-1": 855, "symmetry": "Eu (⊥ c)", "relative_intensity": 100, "raman_active": false, "kinetic_energy": "O 90%", "motion": "stretches W–O antisymmetrically"}, {"frequency_cm-1": 902, "symmetry": "A2u (∥ c)", "relative_intensity": 30, "raman_active": false, "kinetic_energy": "O 90%", "motion": "stretches W–O antisymmetrically"}, {"frequency_cm-1": 937, "symmetry": "A1g", "relative_intensity": null, "raman_active": true, "kinetic_energy": "O 89%", "motion": "stretches W–O antisymmetrically"}, {"frequency_cm-1": 1006, "symmetry": "A2u (∥ c)", "relative_intensity": 0, "raman_active": false, "kinetic_energy": "O 99%", "motion": "stretches W–O symmetrically"}, {"frequency_cm-1": 1018, "symmetry": "A1g", "relative_intensity": null, "raman_active": true, "kinetic_energy": "O 100%", "motion": "stretches W–O symmetrically"}]}, "ground_state": {"method": "r²SCAN", "program": "dft", "energy_above_hull_meV_per_atom": 34, "magnetic_order": "none"}, "notes_on_the_results": {"notes": ["The Born charges, as means over directions and each element's atoms, are 1.21 for K, 4.33 for In, 3.74 for W and −1.63 for O. A line's dipole needn't follow from the mean Born charges, since their principal values run from −3.63 to −0.67 for O.", "The remaining notes are on the crystal's structure and ground state.", "The crystal's relaxation began in space group P-3c1 with 24 atoms in the primitive cell, and ended within 0.03 Å of the higher symmetry of space group P-3m1.", "The crystal lies 34 meV per atom above another structure of this formula, one built by analogy in space group C2/c."]}, "run_times": {"this_property": ["r²SCAN DFPT Γ-point phonons, permittivity and Born charges with their ground state (12 atoms, 4×4×4 k-mesh, further k-points of its own for the field's response): 23 s on 16 vCPUs (AMD EPYC)."]}}